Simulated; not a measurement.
{"subject": "Diffusion of one Mo adatom on Mo(110) with Zr in a quarter of its top layer", "series": ["Adatoms on Mo(110) with Zr in a quarter of its top layer, in which the adatom changes", "Mo adatoms on Mo(110), with a solute in a quarter of its top layer, in which the solute changes"], "substrate": "The cell has Mo₆₀Zr₄ and one adatom, in 10.89 × 10.89 Å at 109°, and is 22.2 Å high. It was cut from the bcc crystal (a = 3.143 Å in r²SCAN+rVV10), with close-packed rows along x, and its lowest 32 atoms are held. The added element's arrangement is a chosen model, p(2×2), and wasn't compared with others, such as mixed, clustered or misfitted ones. The clean slab was relaxed in each semilocal method, also from one random shake, which found nothing lower by over 0.02 eV. No other reconstruction was tried, whatever the real face does.", "method": {"r²SCAN+rVV10": "Plane-wave PAW in the DFT code, with a cutoff of 450 eV (the middle of a smooth one), 3 × 3 k-points centred on Γ, Gaussian smearing of 0.15 eV extrapolated to zero, and a dipole correction. Spin is collinear, with a free moment. Each site and saddle is converged to 0.03 eV/Å on DFT's own forces, and each saddle's DFT curvature along its path is negative or nearly zero, unless a doubt says otherwise. Forces had an SCF tolerance of 1e-6 eV an atom, which is looser than the default. Each energy had the default, and the program's search for lower electronic states.", "PBEsol": "Converged in the same way at its own lattice constant (-0.4%), with a cutoff of 420 eV. Its points began at r²SCAN+rVV10's, and it had no search of its own for other sites or paths.", "RPBE": "Converged in the same way at its own lattice constant (+1.0%), with a cutoff of 420 eV. Its points began at r²SCAN+rVV10's, and it had no search of its own for other sites or paths.", "search": "The learned potential PET-MAD-S v1.6.0 and then PET-OMAD-S v1.0.0, corrected to this case's 17 r²SCAN+rVV10 points, proposed the structures. From 14 unlike places it found 1 site and traced 3 paths between sites, and 2 exchanges with one surface atom, of which DFT followed the lowest if it came within about 0.6 eV of the hops. Every energy here is DFT's, but which sites a saddle joins, and the stability of each point in other directions, rest on that corrected potential. An exchange that DFT didn't follow can still end far below the adatom's lowest site.", "left_out": "The energies have no zero-point or thermal part, and no spin–orbit coupling. The cell is neutral, and the surface has no defects but those named."}, "known_errors": ["No measurement on a strained, capped, alloyed or partly covered metal was compared. Against 87 measured barriers on flat faces, mostly of metals, r²SCAN+rVV10's median error is 26% (0.08 eV), more often too high than too low, which misses our mark of 20%. Between cases that share an adatom or a substrate and differ by over 0.1 eV, it has the right order in 169 of 186 pairs, with a mean error of 47% of the mean difference. The measurements have errors too, and those of different laboratories sometimes differ severalfold. On the 67 that all three have, the median errors are 25% in r²SCAN+rVV10, 26% in PBEsol and 19% in RPBE.", "Against 26 measured adsorption energies of metal atoms, nearly all on metals, r²SCAN+rVV10's median error is 26% (0.53 eV; always guessing the measured median gives 15%), and it binds too strongly in 21. That misses our mark of 10%.", "A harder search from other starts, begun on another potential, was made for 24 random cases of this sort. It changed none of 31 barriers by over 0.03 eV, and 2 more had a value in only one of the searches. Rearranged structures are only met by chance, and it met one over 0.1 eV below the usual search's lowest in 1 of those cases. In one its lowest site was 1.6 eV (20%) higher.", "In 15 random cases on flat metals, two more layers with a finer k-mesh and more vacuum changed barriers by a mean of 0.01 eV (2% of their mean size) and at most 0.03 eV, and adsorption energies by a mean of 0.04 eV (1% or less of their mean size) and at most 0.14 eV. In 1 case the larger cell gave no barrier. In one more the two cells' lowest sites were unlike structures, 2.8 eV apart.", "In 11 random cases on flat metals, a wider cell changed barriers by a mean of 0.01 eV (3% of their mean size) and at most 0.07 eV, and adsorption energies by a mean of 0.04 eV (1% of their mean size) and at most 0.11 eV. In one more the two cells' lowest sites were unlike structures, 1.1 eV apart."], "meanings": "An adsorption energy is from the clean slab and the free atom, and is negative where the atom binds. A barrier for hopping is the highest saddle on the lowest route that was found from the adatom's lowest site to a copy of it, less that site's energy. A structure counts as rearranged, and not as a site, if an atom of the slab has left its place, or if the adatom lies over 2 Å below where it would touch the slab from above (by covalent radii).", "energies_eV": {"barrier for hopping, in the easiest direction": {"r²SCAN+rVV10": 1.87, "PBEsol": 1.829, "RPBE": 1.736}, "adsorption energy": {"r²SCAN+rVV10": -4.926, "PBEsol": -5.977, "RPBE": -4.78}}, "agreement_between_methods": ["The barrier for hopping spans 0.134 eV among these 3 methods, or 7% of their mean size.", "The adsorption energy spans 1.197 eV among these 3 methods, or 23% of their mean size.", "They agree on the sign of each energy that more than one of them gives."], "rates_per_second": {"about": "At 25, 100, 250 and 400 °C, for crossing one copy of that saddle from the site that its barrier counts from, by transition-state theory with no tunnelling or recrossing. Every method takes r²SCAN+rVV10's prefactors, which treat the adatom alone, on a held slab, as a quantum harmonic oscillator. The prefactors haven't been checked against measurements, and an error of 0.1 eV in a barrier changes a rate 49-fold at 25 °C and 5.6-fold at 400 °C.", "hopping, in the easiest direction": {"prefactor": "8.8e12, 8.6e12, 8.5e12, 8.4e12 (from vibrations of 2.9, 3.4 and 7.0 THz at the site, and 1.9 and 4.2 THz across the saddle)", "r²SCAN+rVV10": "2.2e-19, 4.8e-13, 8.2e-6, 8.4e-2", "PBEsol": "1.1e-18, 1.7e-12, 2.0e-5, 1.7e-1", "RPBE": "4.0e-17, 3.1e-11, 1.6e-4, 8.5e-1", "fastest_over_slowest": "1.8e2, 65, 20, 10"}}, "routes_in_r²SCAN+rVV10": {"barrier for hopping, in the easiest direction": "Routes of this height span the whole plane. On the corrected potential one of them has 2 moves, of 3.3 and 3.4 Å, and advances by (-1.8, 5.1) Å."}, "sites_and_saddles_in_r²SCAN+rVV10": {"lowest site": {"place": "a threefold site", "nearest_neighbours_A": "2 Mo at 2.45, 1 Mo at 2.50", "height_over_the_clean_slab's_outermost_atom_A": 1.48, "most_displaced_atom_of_the_slab": "Mo, by 0.12 Å", "adatom's_Bader_charge_e": -0.29, "adatom's_Hirshfeld_moment_muB": 0.0, "change_in_the_work_function_eV": -0.27, "atoms_around_the_adatom_A": "Mo 0.00 0.00 0.00; Mo -0.41 -1.61 -1.80; Mo 1.38 0.92 -1.80; Mo -1.42 1.01 -1.80; Zr 2.31 -1.63 -1.42; Zr 0.47 3.49 -1.45; Zr -3.14 -1.61 -1.45; Mo 0.51 -0.36 -3.96"}, "saddle of the hop": {"energy_over_the_lowest_site_eV": 1.87, "place": "0.6 Å from the site atop an atom", "nearest_neighbours_A": "1 Mo at 2.20, 1 Zr at 2.76", "height_over_the_clean_slab's_outermost_atom_A": 1.64, "most_displaced_atom_of_the_slab": "Mo, by 0.12 Å", "adatom's_Bader_charge_e": -0.24, "adatom's_Hirshfeld_moment_muB": 0.67, "cell's_moment_muB": 0.67, "change_in_the_work_function_eV": -0.19, "adatom's_rough_share_of_the_motion_along_the_path": 0.91, "atoms_around_the_adatom_A": "Mo 0.00 0.00 0.00; Mo 0.64 -0.08 -2.11; Zr -2.20 -0.09 -1.66; Mo -0.33 2.46 -1.93; Mo -1.21 -2.61 -1.93; Mo 1.51 -2.66 -1.96; Zr 3.33 -0.08 -1.60; Mo 2.38 2.49 -2.00"}}, "clean_surface": {"work_function_eV": {"r²SCAN+rVV10": 4.43, "PBEsol": 4.38, "RPBE": 4.12}, "top_layer's_d_band_centre_from_the_Fermi_level_eV": {"r²SCAN+rVV10": {"Mo": -0.04, "Zr": 1.48}}}, "free_atom": {"moment_muB": {"r²SCAN+rVV10": 6.0, "PBEsol": 6.0, "RPBE": 6.0}}, "run_times": ["r²SCAN+rVV10 relaxation of a bulk metal in the DFT code (1 atoms): 9 s on 8 vCPUs (AMD EPYC).", "r²SCAN+rVV10 relaxation of a clean slab (64 atoms): 456 s on 16 vCPUs (AMD EPYC).", "search for sites and paths on the learned potential PET-MAD-S v1.6.0 (65 atoms): 396 s on 8 vCPUs (AMD EPYC).", "r²SCAN+rVV10 single points that steer the search in the DFT code, 6 runs (65 atoms): 181 to 461 s each on 16 vCPUs (AMD EPYC, Intel Xeon).", "search for sites and paths on the learned potential PET-OMAD-S v1.0.0, corrected to the DFT points so far, 2 runs (65 atoms): 184 to 355 s each on 8 vCPUs (AMD EPYC).", "r²SCAN+rVV10 points that settle a minimum, and its search for lower states, in the DFT code (65 atoms): 589 s on 16 vCPUs (AMD EPYC).", "r²SCAN+rVV10 points that settle a saddle, and its search for lower states, in the DFT code (65 atoms): 919 s on 16 vCPUs (AMD EPYC).", "r²SCAN+rVV10 single point of a clean slab, with the search for lower states, in the DFT code (64 atoms): 396 s on 16 vCPUs (AMD EPYC).", "r²SCAN+rVV10 states of a free atom in the DFT code (1 atoms): 25 s on 8 vCPUs (AMD EPYC).", "r²SCAN+rVV10 single points for the adatom's vibrations in the DFT code, 2 runs (65 atoms): 212 to 1,835 s each on 16 vCPUs (AMD EPYC, Intel Xeon).", "PBEsol relaxation of a bulk metal in the DFT code (1 atoms): 7 s on 8 vCPUs (AMD EPYC).", "PBEsol relaxation of a clean slab, 2 runs (64 atoms): 41 to 351 s each on 16 vCPUs (Intel Xeon).", "PBEsol single point of a clean slab, with the search for lower states, in the DFT code (64 atoms): 297 s on 16 vCPUs (Intel Xeon).", "PBEsol states of a free atom in the DFT code (1 atoms): 10 s on 8 vCPUs (AMD EPYC).", "PBEsol points that settle a minimum, and its search for lower states, in the DFT code (65 atoms): 478 s on 16 vCPUs (Intel Xeon).", "PBEsol points that settle a saddle, and its search for lower states, in the DFT code (65 atoms): 666 s on 16 vCPUs (AMD EPYC).", "RPBE relaxation of a bulk metal in the DFT code (1 atoms): 7 s on 8 vCPUs (AMD EPYC).", "RPBE relaxation of a clean slab, 2 runs (64 atoms): 23 to 224 s each on 16 vCPUs (AMD EPYC).", "RPBE single point of a clean slab, with the search for lower states, in the DFT code (64 atoms): 213 s on 16 vCPUs (AMD EPYC).", "RPBE states of a free atom in the DFT code (1 atoms): 9 s on 8 vCPUs (AMD EPYC).", "RPBE points that settle a minimum, and its search for lower states, in the DFT code (65 atoms): 461 s on 16 vCPUs (Intel Xeon).", "RPBE points that settle a saddle, and its search for lower states, in the DFT code (65 atoms): 1,004 s on 16 vCPUs (Intel Xeon)."]}